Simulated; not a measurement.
{"formula": "Cs3AcU2Se6", "space_group": "C2/m", "property": "electric field gradients and quadrupole couplings", "method": {"name": "r²SCAN+rVV10", "program": "dft", "known_error": "In our tests on 74 crystals, none a known magnet or with a U, 83 quadrupole couplings lay typically 10% from the measured ones, but small ones can be far off, and in four salts with nearly degenerate d orbitals Fe's Mössbauer splittings were mostly 1.6 to 3 times too large."}, "notes": ["The gradients are for atoms at rest. Vzz is the tensor's principal value of largest size. A coupling is the size of eQVzz/h, for the isotope's tabulated quadrupole moment Q (Stone, IAEA, INDC(NDS)-0833, 2021). A site's number counts its element's sites in the structure's order.", "Spin–orbit coupling is left out, which can move the gradients at and beside U. In our tests it moved some heavy elements' by next to nothing, and Bi's in Bi₂Se₃ by over half.", "We haven't compared a gradient at Ac with measurement, so the known error doesn't cover it.", "The gradients are those of the magnetic state, whose order, uneven filling of the orbitals or slight distortion can give a site a gradient or an asymmetry that the structure's symmetry forbids. Where it makes a site's atoms differ, the largest is given. An NQR line leaves out the hyperfine field of that order, which would split it.", "The remaining notes are on the crystal's structure and ground state.", "A partly filled 5f shell has several states in r²SCAN, and a calculation can end in one that is up to 0.1 eV per atom above the lowest, with another gap and another ranking of the magnetic orders.", "The ground state's moments on uranium are the spins alone, without the orbital moments that spin–orbit coupling brings. The real moments on uranium, and their order, may be quite different, or they may vanish.", "r²SCAN puts the filled 5f levels of uranium too high and the empty ones too low, so the real gap may be much wider than r²SCAN's.", "r²SCAN+rVV10 can choose the wrong magnetic order, or give one to a crystal that really has none."], "values": {"sites": {"Cs1": {"Vzz_1e21_V_per_m2": -11.9, "asymmetry": 0.06, "Vzz_axis": "at 37° to its shortest bond (to Se)", "isotope": "133Cs", "quadrupole_coupling_size_MHz": 0.983, "highest_NQR_line_MHz": 0.211}, "Cs2": {"Vzz_1e21_V_per_m2": -11.6, "asymmetry": 0.01, "Vzz_axis": "at 43° to its shortest bond (to Se)", "isotope": "133Cs", "quadrupole_coupling_size_MHz": 0.96, "highest_NQR_line_MHz": 0.206}, "Ac": {"Vzz_1e21_V_per_m2": 14.0, "asymmetry": 0.02}, "U": {"Vzz_1e21_V_per_m2": null}, "Se1": {"Vzz_1e21_V_per_m2": -0.72, "asymmetry": 0.17}, "Se2": {"Vzz_1e21_V_per_m2": -0.98, "asymmetry": 0.53}}}, "structure": {"cell": {"a": 7.678, "b": 13.322, "c": 8.723, "beta": 107.15}, "sites": [["Cs", "2a", 0, 0, 0], ["Cs", "4g", 0, 0.3362, 0], ["Ac", "2d", 0, 0.5, 0.5], ["U", "4h", 0, 0.1668, 0.5], ["Se", "4i", 0.2179, 0, 0.6923], ["Se", "8j", 0.2378, 0.327, 0.694]], "relaxed_in": "r²SCAN+rVV10", "starting_structure": "a calculated one from the Alexandria database"}, "ground_state": {"method": "r²SCAN+rVV10", "program": "dft", "energy_above_hull_meV_per_atom": 7, "magnetic_order": "ferromagnetic"}, "notes_on_the_results": {"notes": ["In 10²¹ V/m², Vzz comes out as +8.29 (asymmetry 0.25) at U. That isn't given as a value, since the f shell may be partly filled, and this calculation can't be relied on for which of its orbitals are filled."]}, "run_times": {"this_property": ["r²SCAN+rVV10 single point with electric field gradients (12 atoms, 100 k-points, spin-polarised): 12 min on 16 vCPUs (Intel Xeon)."]}}